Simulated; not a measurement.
{"formula": "Y3CoAl3Si2", "space_group": "P-62m", "property": "Bader charges", "method": {"name": "r²SCAN, with Bader's analysis of the density", "program": "our DFT code", "known_error": "In our tests on over 100 crystals, our DFT code's and VASP's mean charges of an element differed by 0.01 e in the median, and by about 0.3 e at most, in perchlorates, where our DFT code's match a calculation with all the electrons."}, "notes": ["A Bader charge is not an oxidation state: in a salt it's usually smaller, and in an alloy it also counts how the atoms share the space.", "Our own script averages the atoms' charges, and gives any maximum of the density on a bond between two like atoms of a non-metal or metalloid to those atoms.", "Electrons between the atoms, as in an electride, count as an atom's unless the density has a maximum there."], "structure": {"cell": {"a": 6.85, "c": 4.16}, "sites": [["Y", "3f", 0.405, 0, 0], ["Co", "1a", 0, 0, 0], ["Al", "3g", 0.7708, 0, 0.5], ["Si", "2d", "1/3", "2/3", 0.5]], "relaxed_in": "r²SCAN", "starting_structure": "a calculated one from the Open Quantum Materials Database"}, "values": {"mean_charges_e": {"Y": 1.56, "Co": -2.48, "Al": 0.82, "Si": -2.33}, "mean_basin_volumes_Å3": {"Y": 15.4, "Co": 24.7, "Al": 13.1, "Si": 29.4}}, "ground_state": {"method": "r²SCAN", "program": "our DFT code", "energy_above_hull_meV_per_atom": 0, "magnetic_order": "none"}, "run_times": {"this_property": ["Our DFT code, r²SCAN single point with Bader charges (9 atoms, 768 k-points): 33 s on 4 vCPUs (AMD EPYC)."]}}